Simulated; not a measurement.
{"formula": "YGa2", "space_group": "P6/mmm", "property": "relaxed structure and ground state", "method": {"name": "HSEsol", "program": "dft", "in_general": "The crystal is relaxed with density functional theory in a plane-wave PAW code, using HSEsol, a hybrid of PBEsol with a quarter of exact exchange at short range, with spin. DFT starts from a learned potential's guess (PET-MAD or PET-OMat) where that lies near the starting structure, and from the starting structure too where the guess goes far. A few collinear magnetic orders are tried wherever a moment survives, and the relaxation keeps the starting symmetry unless such an order lowers it. All this is at 0 K, for perfectly ordered crystals, without zero-point energy, spin–orbit coupling, a Hubbard U or long-range dispersion forces. Here r²SCAN relaxes each crystal first and searches its magnetic orders. HSEsol then relaxes it again on a coarser k-mesh, and its energy is corrected to the usual mesh by the change that r²SCAN shows between the two. In HSE06, where we tested it, that leaves an error of about 2 meV per atom in an insulator, and up to 20 in a metal. Where both functionals give a crystal no moments and a gap of over 0.15 eV, and r²SCAN shows that the coarser mesh displaces its structure, that is corrected in the same way.", "caveats": ["HSEsol keeps HSE06's screening length, which HSE06's authors chose partly by its agreement with 13 solids' measured band gaps."]}, "notes": ["HSEsol began from r²SCAN's result, and ran on a coarser k-mesh. Its energy is corrected to the usual mesh by the change that r²SCAN shows between the two, which in a metal leaves it uncertain by 5 to 20 meV per atom."], "structure": {"cell": {"a": 4.154, "c": 4.086}, "sites": [["Y", "1a", 0, 0, 0], ["Ga", "2d", "1/3", "2/3", 0.5]], "relaxed_in": "HSEsol", "starting_structure": "a measured one from the Crystallography Open Database", "before_relaxation": {"space_group": "P6/mmm", "cell": {"a": 4.217, "c": 4.111}, "sites": [["Y", "1a", 0, 0, 0], ["Ga", "2d", "1/3", "2/3", 0.5]]}}, "values": {"volume_Å3_per_atom": 20.36, "density_g_per_cm3": 6.21, "formation_energy_eV_per_atom": -0.787, "band_gap_eV": 0.0, "magnetic_order": "none"}, "measured": ["Measured at an unlisted temperature: a = 4.217 Å and c = 4.111 Å (Yatsenko et al., Journal of the Less-Common Metals 64, 185, 1979; COD 1523117). The relaxed volume is 3.6% smaller."], "notes_on_the_results": {"notes": ["Relaxed YGa₂: space group P6/mmm, 3 atoms in the primitive cell, 20.36 Å³ per atom, 6.21 g/cm³", "Neighbours: Y has 12 Ga at 3.15 Å. Ga has 3 Ga at 2.40 Å and 6 Y at 3.15 Å.", "Formation energy: −0.787 eV per atom, from hcp Y (space group P6_3/mmc, ferromagnetic in the lowest state that our search found in HSEsol, unlike the real metal) and α-Ga (space group Cmce).", "Magnetism: no moments. No lower state with moments came from a search in r²SCAN.", "r²SCAN had relaxed the crystal to 20.82 Å³ per atom.", "Band gap (HSEsol): none, so it is a metal."]}, "run_times": {"this_calculation": ["r²SCAN single point, 6 runs (3 atoms): from 3 s (9×9×9 k-mesh, light settings) to 8 s (16×16×16 k-mesh) on 4 vCPUs, summing to 29 s.", "r²SCAN relaxation, 2 runs (3 atoms, 5 steps): 11 s (16×16×16 k-mesh) and 12 s (9×9×9 k-mesh) on 4 vCPUs.", "HSEsol relaxation (3 atoms, 8×8×8 k-mesh, 5 steps): 1.9 min on 16 vCPUs (Intel Xeon).", "Together these used 33 vCPU-minutes."]}}